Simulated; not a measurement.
{"formula": "LaZn2Al2", "space_group": "I4/mmm", "property": "surface energy and work function", "of": {"face": "(1 0 1)", "termination": "half a plane of La, with Al at 0.99 Å beneath it as cut"}, "method": {"name": "r²SCAN on a slab", "program": "dft", "known_error": "In our r²SCAN tests, work functions were 0.2 eV too low on average and up to 0.7 (37 faces of 16 crystals), and five elements' mean surface energies within 21% of measurement; compounds' are untested."}, "notes": ["The surface stress is rough: in our test on one face of a metal, it went from 0.8 to 1.9 N/m with the mesh and the thickness.", "The cut leaves half of one plane on each side, and a face that ends in a whole plane can have very different values.", "The cut breaks 16.0 La–Al (3.47 Å), 16.0 La–Zn (3.25 Å), 8.0 Al–Al (3.00 Å) and 8.0 Zn–Al (2.60 Å) bonds per nm², for the two new faces together.", "The slab is bare and stoichiometric. A learned potential (PET-OMat) chose its cut and starting positions, from which r²SCAN relaxed it. A reconstruction may have been missed, and no other thickness was tried."], "structure": {"cell": {"a": 4.245, "c": 10.96}, "sites": [["La", "2a", 0, 0, 0], ["Zn", "4e", 0, 0, 0.3866], ["Al", "4d", 0, 0.5, 0.25]], "relaxed_in": "r²SCAN", "starting_structure": "a measured one from the Crystallography Open Database", "slab": {"atoms": 40, "thickness_A": 15.8, "surface_cell": {"a": 4.25, "b": 11.75, "gamma": 90.0}}}, "values": {"surface_energy_J_per_m2": 1.42, "work_function_eV": 3.09, "tensile_surface_stress_averaged_over_directions_N_per_m": 0.9, "outer_atoms_move_out_from_slab_middle_A": {"La": -0.17}}, "ground_state": {"method": "r²SCAN", "program": "dft", "energy_above_hull_meV_per_atom": 0, "magnetic_order": "none"}, "notes_on_the_results": {"notes": ["Another cut of this face gives 1.42 J/m²."]}, "run_times": {"this_property": ["The learned potential PET-OMat, first guess at the structure, which DFT may not use (5 atoms): 12 s on 4 vCPUs (Intel Xeon).", "The learned potential PET-OMat, screening and relaxations of candidate slabs, 3 runs (at most 112 atoms): from 28 s (1 face) to 2.2 min (12 faces) on 16 vCPUs, summing to 3.2 min.", "r²SCAN relaxation in a fixed cell (30 atoms, 36 k-points, cell with vacuum, 4 steps): 93 s on 4 vCPUs (Intel Xeon 6975P-C).", "r²SCAN relaxation in a fixed cell, 4 runs (cell with vacuum): from 14 s (15 atoms, 81 k-points, 4 steps) to 50 s (40 atoms, 36 k-points, 5 steps) on 16 vCPUs (AMD EPYC), summing to 2.1 min.", "r²SCAN single point, 6 runs: from 17 s (10 atoms, 972 k-points) to 35 s (40 atoms, 65 k-points, cell with vacuum) on 16 vCPUs (AMD EPYC), summing to 2.7 min.", "r²SCAN single point, 4 runs: from 30 s (5 atoms, 2,025 k-points) to 44 s (5 atoms, 2,873 k-points) on 4 vCPUs (AMD EPYC), summing to 2.4 min.", "Together these used 2.4 vCPU-hours.", "These runs were for 5 cuts of its faces together."]}}